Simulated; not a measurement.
{"formula": "Tm3Al2", "space_group": "P4_2/mnm", "property": "phonon-limited electrical resistivity", "method": {"name": "An attempt at harmonic phonons and their coupling to the electrons by linear response in r²SCAN, without spin–orbit coupling, and then at the Boltzmann equation, whose result our own script scales to the converged plasma energy", "program": "our DFT code", "known_error": "In our tests it gave 0.35 to 1.6 times the measured resistivities of 37 compounds, and typically 0.85 times, but no crystal in those tests has 4f moments."}, "notes": ["Our DFT code relaxed the crystal again in r²SCAN, where its volume is the same. Linear response gave its harmonic phonons and their coupling to the electrons, on a mesh that stands for a supercell 11 Å wide. The electrons' smearing of 0.4 eV, with which the phonons were calculated, can hide a weak charge-density wave. For the sums over the Fermi surface, the phonons and their coupling were interpolated onto a much denser mesh.", "The 4f moments of Tm, which would scatter the carriers too, are left out.", "The remaining notes are on the crystal's structure and ground state.", "Tm is calculated as trivalent, with its 4f electrons held in the core, so their moment and levels are left out. Its PAW file is pslibrary's, regenerated with an added f projector that was set by agreement with VASP."], "caution": "Some of these results are doubtful; see the notes after them.", "values": {"resistivity_300K_microohm_cm": null}, "structure": {"cell": {"a": 8.08, "c": 7.498}, "sites": [["Tm", "4d", 0, 0.5, 0.25], ["Tm", "4f", 0.1518, 0.1518, 0], ["Tm", "4g", 0.2985, 0.7015, 0], ["Al", "8j", 0.3809, 0.3809, 0.1984]], "relaxed_in": "r²SCAN", "starting_structure": "a calculated one from the Materials Project"}, "ground_state": {"method": "r²SCAN", "program": "our DFT code", "energy_above_hull_meV_per_atom": 11, "magnetic_order_without_4f_moments": "antiferromagnetic"}, "notes_on_the_results": {"notes": ["No value is given. The ground state has moments, which a run in PBEsol didn't keep, and this calculation is of the crystal without them.", "The run's numbers follow all the same. They may be far off.", "By the Boltzmann equation, phonons give a perfect crystal 167 μΩ cm at 300 K, as the inverse of its mean conductivity. It is 173 in the plane of a and b, and 157 along c.", "Carriers, in r²SCAN: a plasma energy of 1.50 eV, 0.56 states per eV per atom at the Fermi level, and a root mean square speed of 0.20 × 10⁶ m/s. The plasma energy is a root mean square over directions. It is 1.49 in the plane of a and b, and 1.54 along c. The density of states is averaged over much less than 0.1 eV, and a mean over that range differs from it.", "Scattering: λ = 0.34, and λ_tr = 0.36 with each collision counted by how much it turns the current. Half of λ_tr comes from phonons under 9.3 meV. The lifetime, by Drude's formula, is 12.9 fs.", "In μΩ cm, the resistivity is 1207 λ_tr over the square of the plasma energy in eV, times 0.97 for how fully 300 K excites the phonons, and times 0.90 for the rest: the current favours the states that scatter least, and the bands change within kT of the Fermi level. With only the temperature and the phonons' excitation changed, as in Ziman's formula, it rises by 0.351% per K at 300 K, and falls to 33.0 μΩ cm at 77 K, where that formula errs high. Half of the resistivity at 77 K comes from phonons under 8.7 meV.", "The mean free path, weighted by the current, is 3.05 nm. A square wire 8 nm wide along c, the best of three directions at right angles, would have 197 μΩ cm, if its walls scatter every electron diffusely. Wires in other directions may differ: in our two tests on cubic metals, they gave up to 7% more in NiAl, and about twice as much in ReO₃.", "By Drude's formula, the resistivity is scaled from the plasma energy on the Fermi surface's mesh to the converged one. The mean free path isn't scaled, and its change with the mesh isn't given. With an eighth of the points on the mesh for the Fermi surface, the resistivity comes out 2% lower, and the wire's differs by 1%. The density of states on the mesh for the Fermi surface is 4% above the converged one, so λ is probably about as much too high. The figure that is given for the states at the Fermi level is the converged one, and not the mesh's. The phonons' own mesh wasn't refined. At q = (0, 0, 0.5), q = (0.5, 0, 0), q = (0.5, 0, 0.5) and q = (0.5, 0.5, 0) in the reciprocal axes of the cell that is given, where a distortion would double the primitive cell, the phonons are merely interpolated, so an instability there could be missed.", "The remaining notes are on the crystal's structure and ground state.", "Only some starts reach its moments, and DFT often gives such a metal moments that the real one lacks, so this one's may not be real. In the real crystal, ordered 4f spins can induce such weak moments, and set their order."]}, "run_times": {"this_property": ["Our DFT code, r²SCAN single point (20 atoms, 3×3×3 k-mesh): 15 s on 4 vCPUs (Intel Xeon).", "Our DFT code, r²SCAN single point (20 atoms, 180 k-points): 21 s on 16 vCPUs (Intel Xeon).", "Our DFT code, r²SCAN relaxation (20 atoms, 5×5×5 k-mesh, 2 steps): 14 s on 16 vCPUs (Intel Xeon).", "Our DFT code, r²SCAN DFPT electron–phonon coupling with its ground state, Boltzmann resistivity and Eliashberg equations (20 atoms, 54 k-points, 2-point q-mesh, 1,024-point fine k- and q-mesh): 2.8 h on 60 vCPUs (Intel Xeon).", "Together these used 167 vCPU-hours."]}}